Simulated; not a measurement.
{"formula": "TlLaGeSe4", "space_group": "Pbca", "property": "point defect", "of": {"defect": "Sb on Ge's site"}, "method": {"name": "r²SCAN+rVV10 supercell at one k-point, searched from several starting structures in PBEsol, corrected for its size, and set against HSE06's band edges", "program": "VASP 6.6.1, with our DFT code for the band edges and the permittivity, and pydefect 0.10.1 for the correction"}, "notes": ["Charges from +1 to −1 were calculated, in a supercell of 112 atoms whose images lie 13.6 Å apart. There, at one mean-value k-point, away from Γ, VASP relaxed twelve defect structures with PBEsol, and then, with r²SCAN+rVV10, the best at each charge that the defect held. A relaxation stops, often at its first step in the second functional, once it is predicted to gain under 4 meV more in the first or 8 meV in the second, and that gain is counted. One that runs out of steps may have up to 50 meV left. The size correction (after Kumagai and Oba) uses a static permittivity taken as 14.4 to 19.1 by axis. In our DFT code's perturbation theory with r²SCAN a polar vibration is too near zero in frequency to fix the permittivity, and that vibration is taken as real and very soft.", "Only the nearest neighbours are listed, so longer bonds may be left out.", "The remaining notes are on the crystal's structure and ground state.", "The gap in r²SCAN+rVV10 is typically 20 to 30% too narrow, by our tests.", "With spin–orbit coupling a gap in r²SCAN+rVV10 is usually too narrow, so it needn't be nearer the real one than the gap without."], "caution": "The crystal's structure or ground state is in some doubt; see the notes after the results.", "structure": {"cell": {"a": 7.132, "b": 19.116, "c": 11.54}, "sites": [["Tl", "8c", 0.1695, 0.1969, 0.2476], ["La", "8c", 0.2277, 0.0664, 0.8935], ["Ge", "8c", 0.2158, 0.1134, 0.5564], ["Se", "8c", 0.0331, 0.685, 0.0015], ["Se", "8c", 0.0726, 0.5844, 0.4069], ["Se", "8c", 0.0932, 0.6605, 0.7031], ["Se", "8c", 0.1232, 0.0047, 0.6411]], "relaxed_in": "r²SCAN+rVV10", "starting_structure": "a measured one from the Crystallography Open Database"}, "values": {"host_band_gap_eV": 1.99, "stable_charges": [1, -1], "further_charges_may_be_stable": true, "transition_levels": [{"charges": "+1/-1", "above_valence_band_eV": 1.08, "below_conduction_band_eV": 0.91}], "formation_energy_with_fermi_level_at_valence_band_top_eV": {"+1": 0.05, "0": 1.2, "-1": 2.22}, "formation_energy_with_fermi_level_in_mid_gap_eV": 1.04, "growth_for_these_energies": {"favours_the_defect": "most", "chemical_potentials_from_elements_at_0_K_eV": {"Sb": -0.69, "Ge": -0.93}, "in_equilibrium_with": ["solid LaSe₂ from the Materials Project", "solid TlSbSe₂ from the Materials Project"]}, "capture_of_a_carrier": {"charge_before": -1, "captures": "hole", "zero_phonon_line_eV": 1.02, "relaxation_energy_eV": 0.5, "mean_phonon_energy_meV": 14, "huang_rhys_factor": 35.4, "classical_barrier_to_nonradiative_capture_eV": 0.13, "emission_peak_if_radiative_eV": 0.52, "emission_width_at_300_K_eV": 0.38}}, "ground_state": {"method": "r²SCAN+rVV10", "program": "our DFT code", "energy_above_hull_meV_per_atom": 0, "magnetic_order": "none"}, "notes_on_the_results": {"notes": ["Aligned by the mean electrostatic potential, HSE06's valence-band top lies 0.20 eV below r²SCAN+rVV10's, and its conduction-band bottom 0.18 eV above r²SCAN+rVV10's, whose gap is 1.61 eV with the supercell's settings. These values leave out spin–orbit coupling, which narrows the ground state's gap by 0.13 eV. Unless it is said below, a deep level stays put while those edges move, so its depth changes by that edge's shift.", "The level (+1/−1) takes more than one electron at once, but there the charge 0 lies 0.06 eV higher, so near that a negative U isn't shown.", "At a charge of +1, it has 4 Se at 2.48 to 2.54 Å, where Ge had 4 Se at 2.34 to 2.39 Å. At a charge of −1, it has 4 Se at 2.64 to 2.82 Å, where Ge had 4 Se at 2.34 to 2.39 Å, and lies 0.6 Å off the site, and one Se atom has moved 0.9 Å away from the defect's site.", "At a charge of −1 the defect can capture a hole from the valence-band top, which frees 1.02 eV. The atoms then move, by 8.0 amu^½ Å in mass-weighted distance, and give 0.50 eV to phonons, so the emission peaks at 0.52 eV. Of that relaxation, 0.09 eV is the correction for the cell's size, mostly for the ions' polarisation beyond it. The motion and its forces are only those within the cell. By the forces that set off that motion, the phonons' mean energy is 14 meV, and so the Huang–Rhys factor is 35. That makes the band 0.20 eV wide at half its height in the cold, and 0.38 eV at 300 K. The two states' parabolas cross 0.13 eV up, which is the classical barrier to capture without light. Any error in HSE06's gap passes into these energies. This capture is at the level (0/−1), 1.02 eV above the valence-band top and 0.97 eV below the conduction-band bottom. That isn't among the levels above, since the state at a charge of 0 misses being stable by 0.06 eV where it comes nearest. In that state, with one unpaired electron and 80% of the atoms' spin on three Se and one Sb, it has 4 Se at 2.60 to 2.68 Å, where Ge had 4 Se at 2.34 to 2.39 Å, and lies 0.3 Å off the site. Stiff modes rule the phonons' mean energy, so the Huang–Rhys factor is a lower bound. In our tests in GaN, this method's emission peaks were 0.15 to 0.9 eV too low.", "The remaining notes are on the crystal's structure and ground state.", "The ground state's band edges weren't searched for again with spin–orbit coupling, so its gap with that may be too wide."], "on_the_method": {"known_error": "Twenty donors' levels were 0.15 eV from measured ones on average, but the seven deeper than 0.1 eV were 0.4 off and the worst 1.4; formation energies were 0.5 eV off for Schottky and Frenkel pairs, nearly all in halides, and a like calculation of neutral oxygen vacancies was 0.8 eV off."}}, "run_times": {"this_property": ["Our DFT code, r²SCAN single point (56 atoms, 6 k-points): 1.7 min on 4 vCPUs (Intel Xeon).", "Our DFT code, r²SCAN single point (56 atoms, 30 k-points): 59 s on 16 vCPUs (Intel Xeon).", "Our DFT code, r²SCAN single point with band energies, 5 runs (56 atoms): from 33 s (6 k-points, bands at 23 k-points) to 1.8 min (6 k-points, bands at 42 k-points) on 16 vCPUs, summing to 4.8 min.", "Our DFT code, HSE06 single point with band energies (56 atoms, 4 k-points, bands at 3 k-points): 17 min on 32 vCPUs (Intel Xeon).", "Our DFT code, r²SCAN DFPT Γ-point phonons, permittivity and Born charges with their ground state (56 atoms, 12 k-points, further k-points of its own for the field's response): 16 min on 16 vCPUs (Intel Xeon).", "pydefect, finite-size charge corrections, 12 runs: 2 to 3 s each on 4 vCPUs, summing to 26 s.", "Its runs, timed or not, include those on the perfect crystal, and any on an element, but not those behind its hull of competing phases."]}}